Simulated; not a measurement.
{"formula": "Fe2Ti3W(PO4)6", "space_group": "P1", "property": "magnetic ground state among collinear orders", "method": {"name": "r²SCAN+U (U = 2.5 eV on Fe, 1.4 eV on Ti and 3 eV on W)", "program": "dft", "known_error": "On oxides and halides with a U in our tests, it told rightly whether a magnet has a net moment or is an antiferromagnet in 158 of 184, missed measured ordered moments by 0.3 μB on average, and gave an order to 10 of 11 that really have none. Its competing phases and elements may have used any of our builds. Put on one zero, their energies agreed within 0.13 meV per atom in nine of ten, but about one magnetic run in fifty ended in another state."}, "notes": ["The moments are spins alone, and a site's is that within a sphere whose radius is about 0.4 of its atom's shortest bond. That holds only a third to three quarters of a 4d or 5d ion's spin.", "A label such as Fe1 counts that element's sites, in the structure's order.", "The values with spin–orbit coupling rest on a further run, with no atom moved and the spins started along c. All the others leave it out.", "The gap in r²SCAN+U may be too narrow, but a U on Mo or W can also open a gap in a crystal that is really a metal.", "The magnetic orders were compared without spin–orbit coupling, which is strong on W, and can change which is lowest.", "With a U, an order of the d orbitals can distort a crystal far more than it really does."], "caution": "Some of these results are doubtful; see the notes after them.", "values": {"magnetic_order": "ferrimagnetic", "kind_of_order_is_decided_in_this_method": false, "net_moment_μB_per_formula_unit": 4.0, "magnetisation_T": 0.1, "site_moments_μB": {"Fe1": 3.48, "Fe2": 3.56, "Ti1": -0.68, "Ti2": -0.03, "Ti3": -0.04, "W": -1.43}, "with_spin_orbit": {"sizes_of_spin_moments_μB": {"Fe": 3.52, "Ti": {"from": 0.03, "to": 0.68}, "W": 1.41}, "net_spin_moment_μB_per_formula_unit": 4.04}, "without_it_on_the_same_k_points": {"sizes_of_spin_moments_μB": {"Fe": 3.52, "Ti": {"from": 0.03, "to": 0.68}, "W": 1.43}, "net_spin_moment_μB_per_formula_unit": 4.0}, "list_of_orders": [{"order": "the ground state's order (spins opposed in all of the Fe1–Ti1 pairs at 2.90 Å, all of the Fe2–Ti1 pairs at 5.02 Å and none of the Ti1–W pairs at 5.10 Å)", "energy_meV_per_magnetic_atom": -5.1}, {"order": "spins opposed in all of the Fe1–Ti1 pairs at 2.90 Å, 1/3 of the Fe2–Ti1 pairs at 5.02 Å and none of the Ti1–W pairs at 5.10 Å", "energy_meV_per_magnetic_atom": -5.0}, {"order": "spins opposed in all of the Fe1–Ti1 pairs at 2.90 Å, 1/3 of the Fe2–Ti1 pairs at 5.02 Å and half of the Ti1–W pairs at 5.10 Å", "energy_meV_per_magnetic_atom": -5.0}, {"order": "parallel spins", "energy_meV_per_magnetic_atom": 0}]}, "structure": {"cell": {"a": 8.489, "b": 8.571, "c": 8.576, "alpha": 60.68, "beta": 60.95, "gamma": 60.83}, "sites": [["Fe", "1a", 0, 0, 0], ["Fe", "1a", 0.496, 0.4954, 0.497], ["Ti", "1a", 0.1392, 0.1398, 0.1394], ["Ti", "1a", 0.3519, 0.3488, 0.3505], ["Ti", "1a", 0.6425, 0.6435, 0.6447], ["W", "1a", 0.8591, 0.8575, 0.86], ["P", "1a", 0.0479, 0.4542, 0.7437], ["P", "1a", 0.2532, 0.9496, 0.5371], ["P", "1a", 0.4513, 0.7436, 0.045], ["P", "1a", 0.5388, 0.2518, 0.9516], ["P", "1a", 0.7455, 0.0441, 0.4535], ["P", "1a", 0.9478, 0.5341, 0.2549], ["O", "1a", 0.0233, 0.6092, 0.7971], ["O", "1a", 0.0516, 0.264, 0.9047], ["O", "1a", 0.0988, 0.9475, 0.7312], ["O", "1a", 0.1063, 0.4744, 0.3315], ["O", "1a", 0.185, 0.9839, 0.3867], ["O", "1a", 0.2441, 0.4264, 0.5836], ["O", "1a", 0.259, 0.9052, 0.0487], ["O", "1a", 0.329, 0.107, 0.4797], ["O", "1a", 0.3898, 0.181, 0.9851], ["O", "1a", 0.4128, 0.754, 0.5606], ["O", "1a", 0.4231, 0.5827, 0.2379], ["O", "1a", 0.4801, 0.3252, 0.1099], ["O", "1a", 0.507, 0.6789, 0.8803], ["O", "1a", 0.5588, 0.4125, 0.7584], ["O", "1a", 0.5853, 0.2392, 0.4235], ["O", "1a", 0.6063, 0.7982, 0.0222], ["O", "1a", 0.6791, 0.8798, 0.5076], ["O", "1a", 0.7359, 0.097, 0.9497], ["O", "1a", 0.7513, 0.5546, 0.4145], ["O", "1a", 0.7995, 0.0191, 0.6088], ["O", "1a", 0.8831, 0.5086, 0.6765], ["O", "1a", 0.9061, 0.0496, 0.2629], ["O", "1a", 0.9469, 0.7285, 0.1009], ["O", "1a", 0.9818, 0.3856, 0.1852]], "relaxed_in": "r²SCAN+U (U = 2.5 eV on Fe, 1.4 eV on Ti and 3 eV on W)", "starting_structure": "a calculated one from the Materials Project"}, "ground_state": {"method": "r²SCAN+U", "program": "dft", "energy_above_hull_meV_per_atom": 22}, "notes_on_the_results": {"notes": ["By their coarse meshes of k-points, the list's energies can be several meV off.", "The crystal's structure is within 0.1 Å of space group R3.", "The crystal's relaxation began in space group R3 with 36 atoms in the primitive cell, and didn't keep that symmetry.", "The lowest calculated mixture of competing phases rests on the fitted energy of W, with which that metal's compounds are usually off by 0.1 eV for each of its atoms, and seldom by over 0.3. Alloys and other metal-rich compounds of W are left out in r²SCAN+U, and one of them might lower the mixture.", "The magnetic order is undecided, since the lowest states are too close to rank with confidence. One of them has opposed spins and no net moment, and the values are for another. Spins are opposed in all of the Fe1–Ti1 pairs at 2.90 Å and in all of the Fe1–W pairs at 2.94 Å.", "This is the lowest state found from 65 collinear starts. The list's distances and energies, per magnetic atom, are from rougher runs with fewer k-points, on the structure relaxed from parallel spins. With the two compared states relaxed and with the full k-points, this state lies 7.5 meV per magnetic atom below parallel spins. The list leaves out further states, from −4.9 up. The atoms that count as magnetic here are all of the Fe, 1/3 of the Ti and all of the W.", "The electrons with a U may settle in several states, and this is the lowest that a search found in this cell. The orbitals with a U have less symmetry than the starting structure, and the atoms were free to follow."]}}